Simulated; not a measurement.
{"formula": "Hf6InSb2", "space_group": "P-62m", "property": "optical response and colour of a metal", "method": {"name": "r²SCAN", "program": "dft", "known_error": "In our tests on 21 metals, its reflectance near 633 nm missed the measured one by 4 percentage points in the median, but by 19 to 28 in copper, TiN and AuAl₂, and in an earlier test by 38 in VN."}, "notes": ["The spectrum is that of independent particles, without local fields or spin–orbit coupling. The free electrons' damping isn't calculated, but taken as 0.1 eV. The transitions between bands are smeared by 0.1 eV, and their lifetimes, which would smooth peaks and dips, are left out.", "A reflectance is a flat surface's at normal incidence, and the colour is that of its mirror reflection in daylight. They and ε are means over polarisations. The film is free-standing and has that mean ε, and the sunlight is AM1.5G. The sphere is far smaller than the wavelength, and a value for a range is a mean over photon energy. The dip is the lowest clear local minimum from 390 to 750 nm, and its place is only rough.", "The lowest plasmon is taken as the first energy at which ε₁ rises through zero with an ε₂ under 2, or under 5 if that zero is sharp. The strongest peak of energy loss can lie far higher. Over 8 eV ε₁ often grazes zero, so the plasmon can be many eV wide, and another zero could have counted. Its energy hasn't been tested against measurement."], "structure": {"cell": {"a": 7.609, "c": 3.949}, "sites": [["Hf", "3f", 0.407, 0, 0], ["Hf", "3g", 0.745, 0, 0.5], ["In", "1a", 0, 0, 0], ["Sb", "2d", "1/3", "2/3", 0.5]], "relaxed_in": "r²SCAN", "starting_structure": "a calculated one from the Alexandria database"}, "values": {"unscreened_plasma_energy_of_free_electrons_eV": 2.28, "least_unscreened_plasma_energy_over_polarisations_eV": 1.5, "polarisation_of_plasmon_and_onset": "along c", "lowest_plasmon_eV": 17.39, "interband_onset_eV": null, "reflectance_percent": {"450 nm": 42, "550 nm": 58, "633 nm": 57, "650 nm": 58}, "permittivity_at_633_nm": {"ε1": -0.16, "ε2": 24}, "dip_in_reflectance": {"wavelength_nm": 430, "reflectance_percent": 39}, "interband_ε2": {"0.5 eV": 43, "0.75 eV": 32, "1 eV": 28, "1.25 eV": 28, "1.5 eV": 31, "2 eV": 23, "3 eV": 11, "5 eV": 9.2}, "plasmonic_quality_−ε1/ε2_at_633_nm": 0.01, "colour_CIELAB": {"L*": 79, "a*": -4, "b*": 13, "C*": 13}, "sunlight_absorbed_by_an_opaque_piece_percent": 45, "daylight_through_a_10_nm_film_percent": 22, "width_of_hyperbolic_range_eV": 0.0, "absorption_of_a_small_sphere_in_water_um2_per_um3": {"400 to 700 nm": 16, "700 to 1350 nm": 3.7}, "mean_interband_ε2_from_800_to_2500_nm": 31}, "ground_state": {"method": "r²SCAN", "program": "dft", "energy_above_hull_meV_per_atom": 49, "magnetic_order": "none"}, "notes_on_the_results": {"notes": ["The free electrons' plasma energy is 2.28 eV (1.5 across c and 3.3 along c). The plasmon is given for light polarised along c, where the crystal conducts best. That polarisation's ε₁ first rises through zero at 0.56 eV, but with an ε₂ of 32 that is too damped to count as a plasmon. The lowest zero that is sharp, or has little loss, is the plasmon at 17.39 eV.", "Up to 8 eV, the mean ε₂ of the transitions between bands has a local peak of 15 at 3.3 eV. For light polarised along c, the ε₂ of the transitions between bands is already over 1 at 0.3 eV, the lowest energy that is looked at, so no onset is given. A clear window, in which it stays under 1 just above the plasmon, is looked for only where the plasmon lies under 5 eV.", "At 633 nm, depending on the polarisation, it reflects 58% across c and 54% along c, a contrast of 4 points.", "Between 0.5 and 5 eV, a small sphere of it in water absorbs with its most prominent peak at 2.75 eV, where its cross-section for each volume is 24 μm² per μm³ and ε is 0.33 + 10i for the polarisation that absorbs most. By 5 eV that cross-section has risen further, to 52. The sphere's plasmon needs ε₁ near −3.5 and a small ε₂.", "From 5.42 eV to 6.06 eV, ε₁ is negative for one polarisation and positive for another, and that is the widest of several such stretches. But to count as hyperbolic it has to be larger in size than ε₂ in both, and no such range is 0.05 eV wide. Within that stretch it comes nearest at 5.73 eV, where ε is 1.4 + 8.2i across c and −1.3 + 8.2i along c."]}, "run_times": {"this_property": ["r²SCAN single point with independent-particle optics (9 atoms, 396 k-points, 187 bands, k·p interpolation between the k-points): 90 s on 4 vCPUs (AMD EPYC)."]}}